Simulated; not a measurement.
{"property": "formation energy and charge levels of a defect in a 2D semiconductor or insulator", "host": "monolayer BiOCl (matlockite type)", "formula": "BiOCl", "defect": "an adatom of Cl", "symbol": "Cl_ad", "series": ["Adatoms on monolayer BiOCl, with what is put in changing", "Monolayers with Cl as an adatom, with the host changing"], "method": "Plane-wave PAW DFT in our DFT code, on a free-standing monolayer that repeats only in its plane, with no symmetry and no vibrations. r²SCAN+rVV10 made 90 rough relaxations in a cell of 54 sites at one k-point, from different sites, remade bonds, random moves and net spins, and from the lowest neutral shapes among 120 relaxations in the learned potential PET-MAD and in another. r²SCAN+rVV10 relaxed the lowest few at each charge in the main cell of 150 sites at Γ, and HSE06, which has no dispersion here, relaxed the lowest few of those, and each charge's shape at the next. r²SCAN+rVV10 also tried HSE06's lowest. rev-vdW-DF2 relaxed only r²SCAN+rVV10's lowest, or failing that HSE06's. Each of these three functionals has its own lattice, which is held. Forces were brought under 0.025 eV/Å. The charges from −2 to +2 were tried. The screened hybrid is a single point on HSE06's structure. It is r²SCAN with a share of exact exchange that follows the sheet's calculated screening, from 16% at short range to 100% at long range. Spin–orbit coupling is only in the values that name it, which are single points with any moment along the normal. Each listed charge's lowest state in the main cell was tested by our DFT code's search for lower electronic states. A charged cell is corrected to a lone defect by our own form of the dielectric-slab correction (after Komsa and others, Phys. Rev. X 4, 031044), with r²SCAN+rVV10's static polarisabilities and the far atoms' potentials.", "lab_check_and_known_error": "This kind missed its lab check for levels, sites and ionisation energies, and passed it for the type of doping. The levels were measured by tunnelling in Mo and W dichalcogenides on substrates, while these sheets are free, and are themselves uncertain by 0.1 to 0.35 eV. With spin–orbit shifts added, HSE06's one-electron levels missed 21 measured depths by 0.30 eV on average (14% of the gap, against a mark of 10%), mostly by being shallower, and ordered 87% of clearly different pairs rightly. Its charge transition levels missed 12 by 0.29 eV (15%), the screened hybrid's by 0.27 (14%), and both ordered only 55% rightly. HSE06 had the measured type of doping in 24 of 26 cases, and the site, shape or spin in 10 of 14, some of them measured on thicker crystals, and two hosts' ionisation energies missed by 3% on average. Before doubtful measurements were set aside those were 25 of 29, 10 of 15 and, for three hosts, 6%. No formation energy was checked against a measurement. In r²SCAN+rVV10, and mostly in Mo and W dichalcogenides, a cell about twice as large moved formation energies and levels by 0.02 eV on average (under 1% of the mean energy or gap), though a shallow carrier's can move by 0.2. In that functional VASP repeated 49 formation energies to 0.02 eV on average (0.7% of their mean size), and 99 levels to under 0.01 eV (0.3% of the gap). In 59 cases from across this kind, a search with three times the starts found an HSE06 state that was over 0.1 eV lower (4% of a typical gap) at 10 of 195 charges, by up to 0.85 eV, though at none in a Mo or W dichalcogenide.", "definitions": "A defect counts as named while its guests stay near their sites and no other atom leaves its own by most of a bond. Other defects of the same atoms, such as swaps, weren't searched in full. Charge transition levels are thermodynamic, between the lowest shapes and spins found at each charge, and include the weakly screened energy of charging a sheet in vacuum. Of the band gaps, only the screened hybrid's and G₀W₀'s have that energy too, so a level just beyond another method's edge (a negative depth) can be inside a free sheet's gap. The screened hybrid's depths can be a few tenths of an eV too large, as its gap is mostly wider than G₀W₀'s and lacks spin–orbit coupling. A substrate or a dielectric would narrow the gap, and make donors and acceptors shallower. A carrier spreads over the cell if its mean weight on the outer half of the atoms is over 60% of that on all. A charge that is only such a carrier isn't counted, and a method that doesn't hold a charge has no value for its levels. A defect that is positive at mid-gap acts as a donor, and one that is negative as an acceptor, while a neutral one may still be a deep trap. There two charges are given where a level lies within 0.1 eV, and a neutral defect's spread carrier counts as given up. The screening length is 2π times the in-plane polarisability. One-electron levels are Kohn–Sham eigenvalues above that method's valence band, aligned by the far atoms with no charge correction. They're among the ten bands on either side of the last filled one, less those that spread over the cell. Without spin or spin–orbit coupling each holds two electrons. HSE06's solid reservoirs have r²SCAN+rVV10's cells, which are scaled to its own minimum unless they hold layers, chains or molecules. In a limit that is rich in one of the host's elements, the monolayer sets the other's, and no further compound is considered. A method in which the monolayer is unstable against its elements has no such limits. Heights count from the bent sheet, and nearest atoms are in Å from the defect's middle, with z along the normal. Moments are Hirshfeld's. A small v is a vacancy.", "notes": ["Cl_ad(-1) is counted, in r²SCAN+rVV10 and the runs that start from it, with another shape. There: One Cl lies 1.85 Å beyond the sheet's outer plane of atoms, in line with a site of Bi along the normal, with 1 Bi at 2.53 Å. Of the host's atoms, these have drawn apart: Bi–O from 2.30 to 2.80 Å (×4).", "Cl_ad(-2) is counted, in r²SCAN+rVV10 and the runs that start from it, with another shape. There: One Cl lies 2.13 Å beyond the sheet's outer plane of atoms, in line with a site of Bi along the normal, with 1 Bi at 2.51 Å. Of the host's atoms, these have drawn apart: Bi–O from 2.30 to 3.09 Å (×4).", "At the charge +2, r²SCAN+rVV10 didn't hold a further hole at the defect.", "At the charge +1 the atoms ended as another defect than HSE06's, or didn't settle, in r²SCAN+rVV10, rev-vdW-DF2 and r²SCAN+rVV10 with spin–orbit coupling, so those values are left out.", "In the screened hybrid the charge -2 is stable over less than 0.15 eV, which is within the method's error."], "host_values": {"lattice_constants_Å": {"HSE06": [3.855], "r²SCAN+rVV10": [3.851], "rev-vdW-DF2": [3.877]}, "bonds_in_HSE06_Å": {"Bi–O": [2.3], "Bi–Cl": [3.06]}, "band_gap_eV": {"HSE06": 3.77, "screened hybrid": 4.93, "r²SCAN+rVV10": 3.2, "rev-vdW-DF2": 2.75, "r²SCAN+rVV10 with spin–orbit coupling": 2.85, "G₀W₀ from r²SCAN, on HSE06's structure": 4.82}, "valence_band_from_the_vacuum_eV": {"HSE06": -8.18, "screened hybrid": -8.81, "r²SCAN+rVV10": -7.71, "rev-vdW-DF2": -7.66, "r²SCAN+rVV10 with spin–orbit coupling": -7.74}, "static_screening_length_in_r²SCAN+rVV10_Å": 226.0, "carriers_trapped_by_the_perfect_sheet": {"about": "In the same cells and methods, the sheet with no defect was searched for a pair of holes or of electrons that traps itself, from joined atoms and broken bonds, and in HSE06 for a single carrier, from a few distortions. A positive depth means that they are lower trapped than in the band, and a negative one that the state is metastable. No barrier to trapping was calculated, and none of this was checked against a measurement.", "states": [{"carriers": "two electrons", "structure_in_HSE06": "Of the host's atoms, these have drawn together: Bi–Bi from 3.86 to 3.00 Å. Of the host's atoms, these have drawn apart: Bi–O from 2.30 to 2.90 Å and Bi–O from 2.30 to 2.91 Å.", "transition": "(0/-2)", "below_the_conduction_band_eV": {"HSE06": -0.48, "screened hybrid": 0.02, "r²SCAN+rVV10": -0.71}}, {"carriers": "a hole", "structure_in_HSE06": "No bond is made or broken. The largest moment is 0.16 μB, on Bi.", "transition": "(+1/0)", "above_the_valence_band_eV": {"HSE06": -0.05, "screened hybrid": 0.51}}, {"carriers": "two holes", "structure_in_HSE06": "One O lies 1.30 Å sideways from a site of O, with 1 O at 1.45 Å and 2 Bi at 2.29 Å. From it, that site's other neighbours are 3 O at 3.00 (×2) and 3.87 Å and 2 Bi at 3.45 Å.", "transition": "(+2/0)", "above_the_valence_band_eV": {"HSE06": 0.07, "screened hybrid": 0.5, "r²SCAN+rVV10": -0.53}}]}, "formation_energy_eV_per_formula_unit": {"HSE06": -3.67, "r²SCAN+rVV10": -4.31, "rev-vdW-DF2": -4.11}}, "formation_energy_when_neutral_eV": {"from Cl₂ gas": {"HSE06": 1.09, "r²SCAN+rVV10": 0.83, "rev-vdW-DF2": 0.84}}, "energy_released_as_the_free_neutral_atom_joins_the_sheet_eV": {"HSE06": 0.21, "r²SCAN+rVV10": 0.48, "rev-vdW-DF2": 0.58}, "charge_with_the_Fermi_level_at_mid_gap": {"HSE06": "-1", "screened hybrid": "-1"}, "charges_stable_within_the_gap": {"HSE06": [1, 0, -1], "screened hybrid": [1, 0, -1, -2]}, "charge_transition_levels": [{"transition": "(+1/0)", "caution": "Some of these results are doubtful; see the notes after them.", "from_the_vacuum_eV": {"HSE06": -7.83, "screened hybrid": -7.92}, "above_the_valence_band_eV": {"HSE06": 0.35, "screened hybrid": 0.89}, "below_the_conduction_band_eV": {"HSE06": 3.42, "screened hybrid": 4.04}, "notes_on_the_results": {"caution": ["At the charge +1 the same atoms were 1.3 eV lower as another defect, in HSE06, which isn't counted."]}}, {"transition": "(0/-1)", "caution": "Some of these results are doubtful; see the notes after them.", "from_the_vacuum_eV": {"HSE06": -6.91, "screened hybrid": -6.89, "r²SCAN+rVV10": -6.68, "rev-vdW-DF2": -6.69, "r²SCAN+rVV10 with spin–orbit coupling": -6.84}, "above_the_valence_band_eV": {"HSE06": 1.27, "screened hybrid": 1.92, "r²SCAN+rVV10": 1.03, "rev-vdW-DF2": 0.97, "r²SCAN+rVV10 with spin–orbit coupling": 0.9}, "below_the_conduction_band_eV": {"HSE06": 2.5, "screened hybrid": 3.01, "r²SCAN+rVV10": 2.17, "rev-vdW-DF2": 1.78, "r²SCAN+rVV10 with spin–orbit coupling": 1.95}, "notes_on_the_results": {"caution": ["At the charge -1, r²SCAN+rVV10 has another shape or spin than HSE06, and rev-vdW-DF2 starts from that."]}}, {"transition": "(-1/-2)", "caution": "Some of these results are doubtful; see the notes after them.", "from_the_vacuum_eV": {"HSE06": -3.95, "screened hybrid": -3.95, "r²SCAN+rVV10": -3.8, "r²SCAN+rVV10 with spin–orbit coupling": -4.31}, "above_the_valence_band_eV": {"HSE06": 4.23, "screened hybrid": 4.85, "r²SCAN+rVV10": 3.91, "r²SCAN+rVV10 with spin–orbit coupling": 3.43}, "below_the_conduction_band_eV": {"HSE06": -0.46, "screened hybrid": 0.08, "r²SCAN+rVV10": -0.71, "r²SCAN+rVV10 with spin–orbit coupling": -0.58}, "notes_on_the_results": {"caution": ["In HSE06 and the screened hybrid the perfect sheet's own level for trapped electrons is deeper than this one or within 0.2 eV of it, so in this step the defect holds them little better, if at all. At the charge -1, r²SCAN+rVV10 has another shape or spin than HSE06, and rev-vdW-DF2 starts from that. At the charge -2, r²SCAN+rVV10 has another shape or spin than HSE06, and rev-vdW-DF2 starts from that. At the charge -2 the carrier is lower when spread over the cell in HSE06 and r²SCAN+rVV10, where a higher state that holds it is counted."]}}], "agreement_of_the_methods": "HSE06, r²SCAN+rVV10 and rev-vdW-DF2 agree on the sign of the formation energy from the elements, and span 0.26 eV, or 24% of the largest. HSE06 and screened hybrid agree on its charge at mid-gap. From the vacuum, the 2 functionals' (+1/0) levels span 0.09 eV, or 2% of HSE06's gap. From the vacuum, the 4 functionals' (0/-1) levels span 0.23 eV, or 6% of HSE06's gap. From the vacuum, the 3 functionals' (-1/-2) levels span 0.15 eV, or 4% of HSE06's gap.", "states": [{"charge": 1, "method": "HSE06", "net_spin_μB": 2, "structure": "One Cl lies 1.96 Å beyond the sheet's outer plane of atoms, in line with a site of O along the normal, with 2 Cl at 2.55 Å.", "largest_moments_μB": ["Cl 1.05", "Cl 0.42", "Cl 0.42"], "Bader_charges_e": ["Cl +0.08"], "one_electron_levels_in_the_gap_eV": {"HSE06": ["1.59: down, empty, 92% on Cl", "1.84: down, empty, 92% on Cl"]}, "charge_correction_eV": 0.59, "nearest_atoms": ["Cl 0.00 0.00 4.65", "Cl 0.03 1.90 2.94", "Cl 0.03 -1.90 2.95", "Bi -1.97 0.00 1.24", "Bi 2.03 0.00 1.24", "O 0.03 0.00 0.06", "Cl -3.85 1.92 2.66", "Cl -3.85 -1.92 2.66"]}, {"charge": 0, "method": "HSE06", "net_spin_μB": 1, "structure": "One Cl lies 1.98 Å beyond the sheet's outer plane of atoms, with 1 Cl at 2.64 Å and 1 Bi at 3.48 Å.", "largest_moments_μB": ["Cl 0.74", "Cl 0.22"], "Bader_charges_e": ["Cl -0.18"], "one_electron_levels_in_the_gap_eV": {"HSE06": ["2.57: down, empty, 93% on Cl"], "r²SCAN+rVV10 with spin–orbit coupling": ["0.14: filled", "1.58: empty"]}, "nearest_atoms": ["Cl 0.00 0.00 4.66", "Cl -1.28 -1.29 2.75", "Bi 0.70 0.69 1.32", "Cl -1.28 2.66 2.64", "Cl 2.67 -1.29 2.64", "Cl 2.60 2.60 2.67", "Bi -3.20 0.69 1.27", "Bi 0.70 -3.21 1.27"], "next_states_found": [{"higher_by_eV": {"HSE06": 0.28}, "net_spin_μB": 1, "structure": "One Cl lies 0.87 Å outwards and 1.26 Å sideways from a site of Cl, with 1 Cl at 2.51 Å and 2 Bi at 3.07 Å. From it, that site's other neighbours are 4 O at 3.53, 4.11 (×2) and 4.72 Å and 2 Bi at 4.41 Å. One Cl lies 0.84 Å outwards and 1.24 Å sideways from a site of Cl, with 1 Cl at 2.51 Å and 2 Bi at 3.06 Å."}, {"higher_by_eV": {"HSE06": 1.04}, "net_spin_μB": 1, "structure": "One Bi lies 1.29 Å outwards from a site of Bi, with 5 Cl at 2.43 and 2.76 (×4) Å. From it, that site's other neighbours are 4 O at 3.28 Å. One Cl lies 2.31 Å beyond the sheet's outer plane of atoms, in line with a site of Bi along the normal, with 1 Bi at 2.43 Å."}]}, {"charge": -1, "method": "HSE06", "net_spin_μB": 0, "structure": "One Cl lies 2.21 Å beyond the sheet's outer plane of atoms, in line with a site of Bi along the normal, with 1 Bi at 2.45 Å. Of the host's atoms, these have drawn apart: Bi–O from 2.30 to 3.21 Å (×4).", "Bader_charges_e": ["Cl -0.56"], "one_electron_levels_in_the_gap_eV": {"HSE06": [], "r²SCAN+rVV10 with spin–orbit coupling": ["0.15 (×2): filled", "0.21 (×2): filled"]}, "charge_correction_eV": 0.6, "nearest_atoms": ["Cl 0.00 0.00 4.97", "Bi -0.01 0.01 2.51", "Cl 1.94 1.95 2.80", "Cl -1.95 -1.93 2.80", "Cl 1.94 -1.94 2.79", "Cl -1.94 1.94 2.79"]}, {"charge": -2, "method": "HSE06", "net_spin_μB": 1, "structure": "One Bi lies 1.41 Å outwards from a site of Bi, with 3 Cl at 2.48 and 2.79 (×2) Å. From it, that site's other neighbours are 2 Cl at 3.23 Å and 4 O at 3.40 Å. One Cl lies 2.49 Å beyond the sheet's outer plane of atoms, in line with a site of Bi along the normal, with 1 Bi at 2.48 Å.", "largest_moments_μB": ["Bi 0.66", "Cl 0.07", "Cl 0.07"], "Bader_charges_e": ["Bi +1.28", "Cl -0.60"], "one_electron_levels_in_the_gap_eV": {"HSE06": ["2.84: up, filled, 61% on Bi, 33% on Cl, 6% on O"], "r²SCAN+rVV10 with spin–orbit coupling": ["0.04: filled", "2.48: filled"]}, "charge_correction_eV": 2.41, "nearest_atoms": ["Bi 0.00 0.00 2.75", "Cl 0.00 0.00 5.22", "O 0.02 2.07 0.05", "O 2.07 0.02 0.05", "O -0.02 -2.07 0.05", "O -2.07 -0.02 0.04", "Cl -1.97 1.97 2.86", "Cl 1.97 -1.97 2.85", "Cl -2.28 -2.29 2.91", "Cl 2.29 2.29 2.91", "Bi 1.86 -1.86 -1.09", "Bi -1.86 1.86 -1.09", "Bi 1.88 1.88 -1.11", "Bi -1.88 -1.88 -1.11", "Cl 0.00 0.00 -2.58", "Bi 3.85 0.03 1.30", "Bi 0.03 3.85 1.30", "Bi -0.03 -3.85 1.30", "Bi -3.85 -0.03 1.29", "O 3.88 -1.95 0.10", "O 1.95 -3.88 0.10", "O -3.88 1.95 0.10", "O -1.95 3.88 0.10", "O 1.98 3.90 0.09", "O 3.90 1.98 0.09", "O -3.90 -1.98 0.09", "O -1.98 -3.90 0.09"]}], "lowest_neutral_shapes_of_the_search": [{"method": "r²SCAN+rVV10, roughly, in the small cell", "above_the_lowest_eV": 0.0, "net_spin_μB": 1, "structure": "One Cl lies 1.84 Å beyond the sheet's outer plane of atoms, with 1 Cl at 2.63 Å and 1 Bi at 3.30 Å."}, {"method": "r²SCAN+rVV10, roughly, in the small cell", "above_the_lowest_eV": 0.31, "net_spin_μB": 1, "structure": "One Cl lies 0.81 Å outwards and 1.26 Å sideways from a site of Cl, with 1 Cl at 2.55 Å and 2 Bi at 3.02 Å. From it, that site's other neighbours are 4 O at 3.48, 4.08 (×2) and 4.68 Å and 2 Bi at 4.36 Å. One Cl lies 0.84 Å outwards and 1.29 Å sideways from a site of Cl, with 1 Cl at 2.55 Å and 2 Bi at 3.03 Å."}], "run_times": ["r²SCAN+rVV10 single point in our DFT code (54 atoms): 20 s on 4 vCPUs (AMD EPYC).", "r²SCAN+rVV10 rough relaxations of the search, up to eight in turn, in our DFT code, 16 runs (55 atoms): 157 to 13,537 s each on 4 vCPUs (AMD EPYC, Intel Xeon).", "relaxations with a learned potential, and not DFT (55 atoms): 11 s on one shared H100.", "relaxations with the learned potential PET-MAD, and not DFT (55 atoms): 186 s on 16 vCPUs (Intel Xeon).", "r²SCAN+rVV10 single point in our DFT code, 6 runs (150 to 151 atoms): 66 to 519 s each on 16 vCPUs (AMD EPYC, Intel Xeon).", "r²SCAN+rVV10 relaxation in our DFT code, 12 runs (151 atoms): 108 to 1,790 s each on 16 vCPUs (AMD EPYC, AMD EPYC 9755, Intel Xeon).", "HSE06 single point in our DFT code (150 atoms): 15 s on one H200.", "HSE06 relaxation in our DFT code, 15 runs (151 atoms): 17 to 93 s each on one H100.", "HSE06 search for a lower electronic state in our DFT code, 4 runs (151 atoms): 46 to 58 s each on one H100.", "r²SCAN+rVV10 search for a lower electronic state in our DFT code, 4 runs (151 atoms): 289 to 915 s each on 16 vCPUs (AMD EPYC, Intel Xeon).", "screened hybrid single point in our DFT code (150 atoms): 45 s on one H200.", "screened hybrid single point with a search for a lower electronic state in our DFT code, 4 runs (151 atoms): 57 to 156 s each on one H100.", "rev-vdW-DF2 single point in our DFT code (150 atoms): 45 s on 16 vCPUs (AMD EPYC).", "rev-vdW-DF2 relaxation with a search for a lower electronic state in our DFT code, 4 runs (151 atoms): 294 to 1,277 s each on 16 vCPUs (AMD EPYC 9755, Intel Xeon).", "r²SCAN+rVV10 spin–orbit single point in our DFT code (150 atoms): 15 s on one H200.", "r²SCAN+rVV10 spin–orbit single point with a search for a lower electronic state in our DFT code, 4 runs (151 atoms): 15 to 46 s each on one H100."]}